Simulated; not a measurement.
{"formula": "Ba3Pt4As4", "space_group": "Immm", "property": "optical response and colour of a metal", "method": {"name": "r²SCAN", "program": "dft", "known_error": "In our tests on 21 metals, its reflectance near 633 nm missed the measured one by 4 percentage points in the median, but by 19 to 28 in copper, TiN and AuAl₂, and in an earlier test by 38 in VN."}, "notes": ["The spectrum is that of independent particles, without local fields or spin–orbit coupling. The free electrons' damping isn't calculated, but taken as 0.1 eV. The transitions between bands are smeared by 0.1 eV, and their lifetimes, which would smooth peaks and dips, are left out.", "A reflectance is a flat surface's at normal incidence, and the colour is that of its mirror reflection in daylight. They and ε are means over polarisations. The film is free-standing and has that mean ε, and the sunlight is AM1.5G. The sphere is far smaller than the wavelength, and a value for a range is a mean over photon energy.", "The lowest plasmon is taken as the first energy at which ε₁ rises through zero with an ε₂ under 2, or under 5 if that zero is sharp. The strongest peak of energy loss can lie far higher. Over 8 eV ε₁ often grazes zero, so the plasmon can be many eV wide, and another zero could have counted. Its energy hasn't been tested against measurement."], "values": {"unscreened_plasma_energy_of_free_electrons_eV": 3.37, "least_unscreened_plasma_energy_over_polarisations_eV": 2.11, "polarisation_of_plasmon_and_onset": "along a", "lowest_plasmon_eV": 12.34, "interband_onset_eV": null, "reflectance_percent": {"450 nm": 33, "550 nm": 44, "633 nm": 48, "650 nm": 49}, "permittivity_at_633_nm": {"ε1": -2.0, "ε2": 11}, "interband_ε2": {"0.5 eV": 36, "0.75 eV": 25, "1 eV": 23, "1.25 eV": 20, "1.5 eV": 17, "2 eV": 11, "3 eV": 7.9, "5 eV": 6.8}, "plasmonic_quality_−ε1/ε2_at_633_nm": 0.18, "colour_CIELAB": {"L*": 72, "a*": -1, "b*": 12, "C*": 12}, "sunlight_absorbed_by_an_opaque_piece_percent": 50, "daylight_through_a_10_nm_film_percent": 42, "width_of_hyperbolic_range_eV": 0.0, "absorption_of_a_small_sphere_in_water_um2_per_um3": {"400 to 700 nm": 22, "700 to 1350 nm": 7.8}, "mean_interband_ε2_from_800_to_2500_nm": 23}, "structure": {"cell": {"a": 4.503, "b": 4.713, "c": 24.794}, "sites": [["Ba", "2a", 0, 0, 0], ["Ba", "4j", 0.5, 0, 0.1483], ["Pt", "4i", 0, 0, 0.4441], ["Pt", "4j", 0.5, 0, 0.2941], ["As", "4i", 0, 0, 0.2487], ["As", "4j", 0.5, 0, 0.4007]], "relaxed_in": "r²SCAN", "starting_structure": "a calculated one from the Alexandria database"}, "ground_state": {"method": "r²SCAN", "program": "dft", "energy_above_hull_meV_per_atom": 56, "magnetic_order": "none"}, "notes_on_the_results": {"notes": ["The free electrons' plasma energy is 3.37 eV (4.3 along a, 3.3 along b and 2.1 along c). The plasmon is given for light polarised along a, where the crystal conducts best. That polarisation's ε₁ first rises through zero at 2.76 eV, but with an ε₂ of 7.0 that is too damped to count as a plasmon. The lowest zero that is sharp, or has little loss, is the plasmon at 12.34 eV.", "For light polarised along a, the ε₂ of the transitions between bands is already over 1 at 0.3 eV, the lowest energy that is looked at, so no onset is given. A clear window, in which it stays under 1 just above the plasmon, is looked for only where the plasmon lies under 5 eV.", "At 633 nm, by axis, ε is −5.5 + 14i along a, 0.08 + 8.4i along b and −0.67 + 12i along c. Depending on the polarisation, it reflects 57% along a, 39% along b and 47% along c, a contrast of 18 points.", "The absorption of a small sphere of it in water has no strong, clear peak between 0.5 and 5 eV, but rises to 48 μm² per μm³ by 5 eV. The sphere's plasmon needs ε₁ near −3.5 and a small ε₂.", "From 6.07 eV to 7.83 eV, ε₁ is negative for one polarisation and positive for another, and that is the widest of several such stretches. But to count as hyperbolic it has to be larger in size than ε₂ in both, and no such range is 0.05 eV wide. Within that stretch it comes nearest at 7.40 eV, where ε is −1.1 + 4.8i along a, −0.14 + 6.6i along b and 1.2 + 4.9i along c."]}, "run_times": {"this_property": ["r²SCAN single point with independent-particle optics (11 atoms, 240 k-points, 191 bands, k·p interpolation between the k-points): 4.0 min on 4 vCPUs (AMD EPYC)."]}}